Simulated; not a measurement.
{"formula": "MgSnSe2", "space_group": "R-3m", "property": "band gap under pressure", "method": {"name": "r²SCAN, from cells of slightly less and more volume with the shape and atoms relaxed, at 0 K", "program": "dft", "known_error": "In our tests of r²SCAN on nine mostly stiff crystals without moments, the gap's dE/d ln V was on average 1.0 eV from the measured one and its dE/dP 7 meV per GPa, though a soft crystal's error per GPa can be many times that."}, "notes": ["The slopes leave out spin–orbit coupling, which can change them."], "caution": "Some of these results are doubtful; see the notes after them.", "values": {"gap_slope_with_pressure_meV_per_GPa": -63.3, "gap_slope_with_log_volume_eV": 3.75, "least_direct_gap_slope_with_log_volume_eV": 0.77, "hydrostatic_bulk_modulus_GPa": 59.2}, "structure": {"cell": {"a": 4.072, "c": 20.226}, "sites": [["Mg", "3a", 0, 0, 0], ["Sn", "3b", 0, 0, 0.5], ["Se", "6c", 0, 0, 0.2594]], "relaxed_in": "r²SCAN", "starting_structure": "a calculated one from the Alexandria database"}, "ground_state": {"method": "r²SCAN", "program": "dft", "energy_above_hull_meV_per_atom": 89, "band_gap_eV": 0.6, "band_gap_with_spin_orbit_eV": 0.57, "magnetic_order": "none"}, "notes_on_the_results": {"notes": ["With 2% less and more volume (steps of 0.02 in ln V), and the shape and atoms relaxed, the pressure changes by +1.23 and −1.13 GPa, which is a bulk modulus of 59.2 GPa. Each 1% of volume changes a by 0.35% and c by 0.31%.", "The r²SCAN gap changes by −77 meV when squeezed and by +73 meV when stretched, so dE/d ln V is 3.75 eV and dE/dP is −63.3 meV per GPa.", "The least direct gap changes by −16 meV when squeezed and by +14 meV when stretched, so its dE/d ln V is 0.77 eV and its dE/dP is −13.0 meV per GPa.", "A slope of under 1 eV in the volume is within the method's error, so even its sign is unsure.", "The remaining notes are on the crystal's structure and ground state.", "At its size, the gap in r²SCAN is typically 20 to 40% too narrow, by our tests, and can be under half the real one."]}, "run_times": {"this_property": ["r²SCAN relaxation in a fixed cell, 5 runs (4 atoms, 500 k-points): from 8 s (2 steps) to 10 s (1 step) on 4 vCPUs (AMD EPYC), summing to 45 s.", "r²SCAN single point with band energies, 3 runs (4 atoms, 256 k-points, bands at 41 k-points): 7 s each on 4 vCPUs (AMD EPYC), summing to 21 s.", "Together these used 4.4 vCPU-minutes."]}}